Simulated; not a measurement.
{"formula": "V5Ge3B", "space_group": "P6_3/mcm", "property": "vacancy", "of": {"defect": "B vacancy", "charge": 0}, "method": {"name": "r²SCAN supercell, relaxed in a fixed cell", "program": "dft", "known_error": "In 25 pure metals the vacancy's energy was 0.3 eV from the measured one on average and up to 1.1 eV off; no alloy or metallic compound was checked, and of magnetic compounds only two oxides, whose O vacancies were 0.3 and 0.9 eV too high."}, "notes": ["It is in an antiferromagnetic supercell of 108 atoms that repeats every 12.2 Å.", "In the compound the chemical potential of B is at most its element's, and wherever it is lower, the vacancy costs less by as much."], "caution": "The crystal's structure or ground state is in some doubt; see the notes after the results.", "values": {"formation_energy_with_its_atom_put_in_its_element_eV": 1.04, "the_same_with_no_atom_moved_eV": 1.13, "element_as": "α-rhombohedral B (space group R-3m)", "change_of_net_moment_muB": 0.2}, "structure": {"cell": {"a": 7.344, "c": 4.902}, "sites": [["V", "4d", "1/3", "2/3", 0], ["V", "6g", 0.2416, 0, 0.25], ["Ge", "6g", 0.5997, 0, 0.25], ["B", "2b", 0, 0, 0]], "relaxed_in": "r²SCAN", "starting_structure": "a calculated one from the Materials Project"}, "ground_state": {"method": "r²SCAN", "program": "dft", "energy_above_hull_meV_per_atom": 9, "magnetic_order": "antiferromagnetic"}, "notes_on_the_results": {"notes": ["Relaxing moves the nearest atoms: 6 V by 0.01 Å inwards; 2 B by 0.04 Å inwards.", "A learned potential (PET-OMat) gave DFT its first guess, and found no other low minimum by pushing the atoms around this vacancy.", "The remaining notes are on the crystal's structure and ground state.", "DFT often gives a metal weak moments that the real one lacks, so this one's may not be real."]}, "run_times": {"this_property": ["The learned potential PET-OMat, relaxations of a supercell with a vacancy (107 atoms, 1 defect position): 40 s on 16 vCPUs (AMD EPYC).", "r²SCAN relaxation in a fixed cell, 2 runs (16 k-points, spin-polarised): 3.1 min (108 atoms, 4 steps) and 3.4 min (107 atoms, 5 steps) on 16 vCPUs.", "r²SCAN single point, 3 runs (spin-polarised): from 52 s (18 atoms, 750 k-points) to 9.9 min (107 atoms, 5×5×5 k-mesh) on 16 vCPUs (AMD EPYC), summing to 13 min.", "r²SCAN single point (18 atoms, 96 k-points, spin-polarised): 43 s on 4 vCPUs (AMD EPYC).", "Together these used 5.3 vCPU-hours.", "Its runs, timed or not, include those on the perfect crystal, but not any shared ones behind its element's energy."]}}